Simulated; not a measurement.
{"formula": "K3ReH8", "space_group": "I-42m", "property": "effective masses", "method": {"name": "r²SCAN without spin–orbit coupling or phonons, as the bare bands' conductivity masses, averaged over each edge's carriers at 300 K", "program": "The DFT code and BoltzTraP2 26.3.1", "known_error": "We have no test on bands as narrow as its holes', whose masses depend strongly on the functional, and whose real carriers often hop as small polarons, while in our tests the electrons' masses of 12 semiconductors were 8% off HSE06's."}, "notes": ["A carrier's mass is the harmonic mean over directions.", "The distance to the next band is the least at one k-point, among the states within 0.1 eV of the edge.", "Spin–orbit coupling on its heavy atoms can change the masses markedly.", "Coordinates of k are in the reciprocal axes of the conventional cell.", "The remaining notes are on the crystal's structure and ground state.", "The gap in r²SCAN is typically 20 to 30% too narrow, by our tests."], "structure": {"cell": {"a": 6.265, "c": 7.991}, "sites": [["K", "2a", 0, 0, 0], ["K", "4d", 0, 0.5, 0.25], ["Re", "2b", 0, 0, 0.5], ["H", "8i", 0.1093, 0.1093, 0.3256], ["H", "8i", 0.19, 0.19, 0.5542]], "relaxed_in": "r²SCAN", "starting_structure": "a calculated one from the Alexandria database"}, "values": {"electron_mass_mₑ": 1.8, "electron_masses_by_direction_mₑ": {"in the ab plane": 2.7, "along c": 1.1}, "electron_density_of_states_mass_mₑ": 1.9, "effective_density_of_conduction_states_at_300_K_per_cm3": 6.7e+19, "conduction_bottom_at": "zone-boundary point k = (0, 0, 1)", "distance_to_the_next_conduction_band_eV": 0.85, "hole_mass_mₑ": 9.6, "hole_masses_by_direction_mₑ": {"in the ab plane": 7.0, "along c": 39}, "hole_density_of_states_mass_mₑ": 17, "effective_density_of_valence_states_at_300_K_per_cm3": 1.7e+21, "valence_top_at": "zone-boundary point k = (0.5, 0.5, 0.5)", "distance_to_the_next_valence_band_eV": 2.69}, "ground_state": {"method": "r²SCAN", "program": "dft", "energy_above_hull_meV_per_atom": 0, "magnetic_order": "none"}, "run_times": {"this_property": ["r²SCAN single point with band energies, 2 runs (12 atoms, 75 k-points): 9 s (bands at 73 k-points) and 11 s (bands at 40 k-points) on 4 vCPUs (AMD EPYC).", "r²SCAN single point with band energies, 3 runs (12 atoms, 75 k-points): from 8 s (bands at 226 k-points) to 11 s (bands at 320 k-points) on 16 vCPUs, summing to 28 s.", "BoltzTraP2, band interpolation and Boltzmann transport (12 atoms, 2 bands, 303 irreducible k-points): 5 s on 4 vCPUs (AMD EPYC).", "Together these used 9.1 vCPU-minutes."]}}